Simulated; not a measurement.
{"formula": "C16H10N4O5", "space_group": "C2/c", "property": "refractive index and optical absorption", "method": {"name": "r²SCAN+rVV10 by independent particles, moved to HSE06's gap, without excitons, local fields, phonons or spin–orbit coupling", "program": "dft", "known_error": "In our tests on three crystals of molecules or rare-gas atoms the refractive index was 6 to 9% too high, partly because their relaxed cells are denser than the measured ones."}, "notes": ["Local fields, which are strong in a molecule or a molecular ion, would lower the index most along its bonds, and can halve the birefringence, though they hardly changed a carbonate's.", "The onsets rest on HSE06's gap, which is too narrow in such crystals, and leave out excitons, which lower a real edge and so take back much of that error, or reverse it. In our two tests, that gap lay 0.3 and 0.4 eV above the measured edge of absorption.", "Coordinates of k are in the reciprocal axes of the conventional cell.", "The remaining notes are on the crystal's structure and ground state.", "In a crystal of molecules, the gap in r²SCAN+rVV10 was typically 35 to 45% narrower than by G₀W₀ in our tests."], "values": {"refractive_index_at_long_wavelengths": 1.92, "electronic_permittivity": 3.69, "refractive_index_at_589_nm": 2.01, "refractive_index_at_589_nm_by_polarisation": {"at 28° from a": 1.68, "along b": 2.06, "at 46° from c": 2.25}, "birefringence_at_long_wavelengths": 0.486, "birefringence_at_589_nm": 0.57, "abbe_number": 13, "onset_of_direct_absorption_at_1_per_μm_eV": 3.63, "onset_above_band_gap_eV": 0.22, "onset_of_direct_absorption_at_10_per_μm_eV": 3.73, "direct_absorption_at_589_nm_per_μm": 0, "efficiency_of_an_ideal_solar_cell_0.5_μm_thick_by_direct_absorption_percent": 0.8}, "structure": {"cell": {"a": 11.259, "b": 10.313, "c": 11.608, "beta": 108.63}, "sites": [["C", "8f", 0.0304, 0.096, 0.3867], ["C", "8f", 0.0673, 0.2756, 0.5349], ["C", "8f", 0.0683, 0.0216, 0.8529], ["C", "8f", 0.1025, 0.1513, 0.4963], ["C", "8f", 0.175, 0.0858, 0.927], ["C", "8f", 0.2093, 0.0875, 0.5724], ["C", "8f", 0.2237, 0.3519, 0.3139], ["C", "8f", 0.2448, 0.0319, 0.0362], ["H", "8f", 0.0547, 0.1437, 0.1681], ["H", "8f", 0.0884, 0.3702, 0.1595], ["H", "8f", 0.1276, 0.4096, 0.6708], ["H", "8f", 0.1716, 0.4197, 0.9076], ["H", "8f", 0.2017, 0.1775, 0.8969], ["O", "4e", 0, 0.9128, 0.25], ["O", "8f", 0.0267, 0.3404, 0.0225], ["O", "8f", 0.1271, 0.4165, 0.2397], ["N", "8f", 0.145, 0.3204, 0.6419], ["N", "8f", 0.2471, 0.2607, 0.7196]], "relaxed_in": "r²SCAN+rVV10", "starting_structure": "a measured one from the Crystallography Open Database"}, "ground_state": {"method": "r²SCAN+rVV10", "program": "dft", "energy_above_hull_meV_per_atom": 244, "magnetic_order": "none"}, "notes_on_the_results": {"notes": ["Every transition is moved up by 0.78 eV, which makes the least direct gap 3.55 eV, as in HSE06. The band gap in HSE06 is 3.41 eV, and without phonons nothing is absorbed between the two.", "The transition across r²SCAN+rVV10's least direct gap, at the zone-boundary point k = (1, 0, 0), is forbidden or nearly so: its Kane energy 2|p|²/m is under 0.01 eV. The first transition at that point whose mean Kane energy is 1 eV or more lies 0.31 eV higher.", "Some polarisation reaches 1 per μm at 3.57 eV, and at 3.66 eV all of them do, a spread of 0.08 eV. The first polarisation lies at 4° from c and the last at 8° from a, 60° apart.", "Up to 11 eV, the mean ε₂, smoothed by 0.1 eV, has peaks of 4.6 at 4.5 eV, 4.8 at 5.6 eV, 1.6 at 7.0 eV and 1.8 at 7.8 eV."]}, "run_times": {"this_property": ["HSE06 single point with band energies (70 atoms, 18 k-points, bands at 4 k-points): 45 s on 32 vCPUs (Intel Xeon).", "r²SCAN+rVV10 single point with independent-particle optics (70 atoms, 32 k-points, 16-point k-mesh for the optics, 285 bands, k·p interpolation between the k-points): 52 s on 16 vCPUs (Intel Xeon).", "r²SCAN+rVV10 single point with independent-particle optics (70 atoms, 32 k-points, 1 k-point for the optics, 96 empty bands): 60 s on 16 vCPUs (Intel Xeon).", "Together these used 54 vCPU-minutes."]}}